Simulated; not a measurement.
{"formula": "Zn4SeS3", "space_group": "P-43m", "property": "self-trapping of a carrier as a small polaron", "of": {"carrier": "electron"}, "method": {"name": "r²SCAN supercell at one k-point, searched from several distortions in PBEsol, with the carrier's self-interaction avoided by taking its energy from an orbital of the distorted, neutral cell and its forces from a run with a twentieth of it, and corrected for the cell's size", "program": "VASP 6.6.1, with our DFT code for the permittivities, and pydefect 0.10.1 for the correction", "known_error": "In 34 cases in oxides and halides, of which only three were free holes, it agreed with measurement on whether a carrier traps itself."}, "notes": ["A starting distortion around a single atom was calculated for Zn, and for no other element.", "The remaining notes are on the crystal's structure and ground state.", "The gap in r²SCAN is typically 20 to 30% too narrow, by our tests."], "values": {"trapping_energy_eV": 0.0}, "structure": {"cell": {"a": 5.459}, "sites": [["Zn", "4e", 0.2563, 0.2563, 0.2563], ["Se", "1a", 0, 0, 0], ["S", "3c", 0, 0.5, 0.5]], "relaxed_in": "r²SCAN", "starting_structure": "an ordered model of a disordered alloy, made by putting other elements into a structure from the Materials Project or the Crystallography Open Database and relaxing it with the learned potential PET-OMat"}, "ground_state": {"method": "r²SCAN", "program": "our DFT code", "energy_above_hull_meV_per_atom": 8, "magnetic_order": "none"}, "notes_on_the_results": {"notes": ["The supercell has 48 atoms, and its images lie 9.5 Å apart. In that cell, at one mean-value k-point, away from Γ, VASP relaxed two starting distortions with PBEsol, and then with r²SCAN the two lowest that stayed localised. In r²SCAN, at that k-point, the undistorted cell's lowest empty orbital is 50% on Zn and 46% on S, counting only what lies within spheres about the atoms, which would miss much of it if it is s-like.", "No self-trapped electron was found. Held on and around one Zn (one with 3 S and 1 Se neighbours), it costs 1.06 eV more than a free electron at the conduction-band bottom, and is on the verge of spreading out. So the trapping energy is given as 0. A large polaron, wider than the cell, isn't ruled out."]}, "run_times": {"this_property": ["Our DFT code, r²SCAN single point (8 atoms, 54 k-points): 4 s on 4 vCPUs (AMD EPYC).", "Our DFT code, r²SCAN DFPT Γ-point phonons, permittivity and Born charges with their ground state (8 atoms, 5×5×5 k-mesh, 5×5×5 k-mesh for the density and further k-points of its own for the field's response): 19 s on 16 vCPUs (AMD EPYC).", "pydefect, finite-size charge corrections, 4 runs: 3 to 4 s each on 4 vCPUs (AMD EPYC), summing to 13 s."]}}